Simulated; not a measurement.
{"formula": "CaCr2O4", "space_group": "Pmmn", "property": "infrared spectrum", "method": {"name": "r²SCAN+U (U = 1 eV on Cr), from the harmonic vibrations at Γ and the Born charges, with those charges from Berry phases, and with the electronic permittivity in HSE06", "program": "dft", "known_error": "In our tests of r²SCAN on 200 measured infrared and Raman lines of 41 crystals, half of the frequencies were within 1.6% and nine in ten within 7%, soft ones worst, but no intensity was compared with a measurement; none of those tests was on a magnet."}, "notes": ["In our tests HSE06's electronic permittivity was 5% below the measured one in MnO, and 7 to 25% below PBEsol+U's in four oxides.", "By symmetry, the optical modes are 11Ag + 6B1g + 8B2g + 11B3g, seen in Raman spectra alone; 13B1u + 13B2u + 10B3u, seen in infrared spectra alone; and 9Au, seen in neither.", "Only a few kinds of bond are examined in naming a mode's motion, so it may also stretch others.", "The lines are at their harmonic, transverse frequencies. Stability away from Γ wasn't calculated. Intensities are areas, averaged over directions and for a mole of the formula as it's written. A relative one has the largest as 100, and is null where symmetry forbids the line. Brackets give the direction of the field that is absorbed. Only the main shares of the kinetic energy are given.", "The remaining notes are on the crystal's structure and ground state.", "A real form can lie above another if it is made at high pressure or temperature. DFT can also misrank two forms, as r²SCAN puts rutile above anatase, and hcp Co above bcc.", "In our tests on oxides, the gap in r²SCAN with a U missed measured ones by 0.5 eV on average, and was about as often too wide as too narrow.", "r²SCAN+U can choose the wrong magnetic order, or give one to a crystal that really has none."], "structure": {"origin_choice": 2, "cell": {"a": 5.852, "b": 11.034, "c": 5.075}, "sites": [["Ca", "2a", 0.25, 0.25, 0.1488], ["Ca", "2b", 0.25, 0.75, 0.4619], ["Cr", "4c", 0, 0, 0], ["Cr", "4e", 0.25, 0.0088, 0.5101], ["O", "4e", 0.25, 0.0985, 0.8439], ["O", "4e", 0.25, 0.5881, 0.18], ["O", "8g", 0.0031, 0.6006, 0.6647]], "relaxed_in": "r²SCAN+U (U = 1 eV on Cr)", "starting_structure": "a measured one from the Crystallography Open Database"}, "values": {"infrared_active_lines": 36, "strongest_line_cm-1": 471, "its_intensity_km_per_mol": 1578, "total_intensity_km_per_mol": 4806, "highest_polar_longitudinal_frequency_cm-1": 717, "lines": [{"frequency_cm-1": 57, "symmetry": "Au", "relative_intensity": null, "raman_active": false, "kinetic_energy": "Cr 64%, O 36%"}, {"frequency_cm-1": 80, "symmetry": "B2u (∥ b)", "relative_intensity": 0, "raman_active": false, "kinetic_energy": "Cr 65%, O 34%"}, {"frequency_cm-1": 135, "symmetry": "B2g", "relative_intensity": null, "raman_active": true, "kinetic_energy": "Ca 98%"}, {"frequency_cm-1": 148, "symmetry": "B3u (∥ a)", "relative_intensity": 4, "raman_active": false, "kinetic_energy": "Ca 76%, Cr 18%"}, {"frequency_cm-1": 162, "symmetry": "Ag", "relative_intensity": null, "raman_active": true, "kinetic_energy": "Ca 93%"}, {"frequency_cm-1": 169, "symmetry": "B1u (∥ c)", "relative_intensity": 0, "raman_active": false, "kinetic_energy": "Cr 50%, Ca 28%, O 23%"}, {"frequency_cm-1": 187, "symmetry": "B1u (∥ c)", "relative_intensity": 2, "raman_active": false, "kinetic_energy": "Ca 75%, Cr 19%"}, {"frequency_cm-1": 189, "symmetry": "B3u (∥ a)", "relative_intensity": 0, "raman_active": false, "kinetic_energy": "Ca 58%, Cr 32%"}, {"frequency_cm-1": 206, "symmetry": "B3g", "relative_intensity": null, "raman_active": true, "kinetic_energy": "Ca 44%, Cr 43%"}, {"frequency_cm-1": 209, "symmetry": "B1u (∥ c)", "relative_intensity": 0, "raman_active": false, "kinetic_energy": "Ca 55%, Cr 32%"}, {"frequency_cm-1": 213, "symmetry": "Ag", "relative_intensity": null, "raman_active": true, "kinetic_energy": "Ca 89%"}, {"frequency_cm-1": 219, "symmetry": "B2g", "relative_intensity": null, "raman_active": true, "kinetic_energy": "Ca 94%"}, {"frequency_cm-1": 220, "symmetry": "Au", "relative_intensity": null, "raman_active": false, "kinetic_energy": "Cr 73%, O 27%"}, {"frequency_cm-1": 236, "symmetry": "B2u (∥ b)", "relative_intensity": 0, "raman_active": false, "kinetic_energy": "Cr 48%, Ca 43%"}, {"frequency_cm-1": 236, "symmetry": "B3u (∥ a)", "relative_intensity": 0, "raman_active": false, "kinetic_energy": "Cr 69%, O 19%"}, {"frequency_cm-1": 251, "symmetry": "Au", "relative_intensity": null, "raman_active": false, "kinetic_energy": "Cr 78%, O 22%"}, {"frequency_cm-1": 263, "symmetry": "Ag", "relative_intensity": null, "raman_active": true, "kinetic_energy": "Cr 77%, O 19%"}, {"frequency_cm-1": 268, "symmetry": "B2u (∥ b)", "relative_intensity": 4, "raman_active": false, "kinetic_energy": "Ca 53%, Cr 34%"}, {"frequency_cm-1": 274, "symmetry": "B3u (∥ a)", "relative_intensity": 0, "raman_active": false, "kinetic_energy": "Cr 55%, Ca 30%"}, {"frequency_cm-1": 274, "symmetry": "B1u (∥ c)", "relative_intensity": 0, "raman_active": false, "kinetic_energy": "Cr 73%, Ca 15%"}, {"frequency_cm-1": 294, "symmetry": "B3g", "relative_intensity": null, "raman_active": true, "kinetic_energy": "Cr 76%"}, {"frequency_cm-1": 304, "symmetry": "Au", "relative_intensity": null, "raman_active": false, "kinetic_energy": "Cr 87%"}, {"frequency_cm-1": 305, "symmetry": "B3u (∥ a)", "relative_intensity": 0, "raman_active": false, "kinetic_energy": "Cr 83%"}, {"frequency_cm-1": 306, "symmetry": "Ag", "relative_intensity": null, "raman_active": true, "kinetic_energy": "Cr 78%"}, {"frequency_cm-1": 307, "symmetry": "B3g", "relative_intensity": null, "raman_active": true, "kinetic_energy": "Ca 54%, Cr 28%, O 17%"}, {"frequency_cm-1": 322, "symmetry": "B1g", "relative_intensity": null, "raman_active": true, "kinetic_energy": "Cr 72%, O 28%"}, {"frequency_cm-1": 325, "symmetry": "B2u (∥ b)", "relative_intensity": 32, "raman_active": false, "kinetic_energy": "Ca 72%, O 19%"}, {"frequency_cm-1": 328, "symmetry": "B2g", "relative_intensity": null, "raman_active": true, "kinetic_energy": "Cr 69%, O 26%"}, {"frequency_cm-1": 340, "symmetry": "B3g", "relative_intensity": null, "raman_active": true, "kinetic_energy": "Ca 75%"}, {"frequency_cm-1": 361, "symmetry": "B2u (∥ b)", "relative_intensity": 0, "raman_active": false, "kinetic_energy": "Cr 69%, O 31%"}, {"frequency_cm-1": 367, "symmetry": "B1u (∥ c)", "relative_intensity": 0, "raman_active": false, "kinetic_energy": "Cr 68%, O 29%"}, {"frequency_cm-1": 408, "symmetry": "B1u (∥ c)", "relative_intensity": 6, "raman_active": false, "kinetic_energy": "Cr 72%, O 27%"}, {"frequency_cm-1": 411, "symmetry": "B2u (∥ b)", "relative_intensity": 0, "raman_active": false, "kinetic_energy": "Cr 63%, O 30%"}, {"frequency_cm-1": 416, "symmetry": "Au", "relative_intensity": null, "raman_active": false, "kinetic_energy": "O 72%, Cr 28%", "motion": "stretches Cr–O"}, {"frequency_cm-1": 422, "symmetry": "B3u (∥ a)", "relative_intensity": 0, "raman_active": false, "kinetic_energy": "O 77%, Cr 22%", "motion": "stretches Cr–O"}, {"frequency_cm-1": 425, "symmetry": "B3g", "relative_intensity": null, "raman_active": true, "kinetic_energy": "O 96%", "motion": "stretches Cr–O"}, {"frequency_cm-1": 432, "symmetry": "B3g", "relative_intensity": null, "raman_active": true, "kinetic_energy": "O 81%, Cr 18%", "motion": "stretches Cr–O"}, {"frequency_cm-1": 435, "symmetry": "B1g", "relative_intensity": null, "raman_active": true, "kinetic_energy": "O 98%", "motion": "stretches Cr–O"}, {"frequency_cm-1": 436, "symmetry": "Ag", "relative_intensity": null, "raman_active": true, "kinetic_energy": "O 86%", "motion": "stretches Cr–O"}, {"frequency_cm-1": 441, "symmetry": "Au", "relative_intensity": null, "raman_active": false, "kinetic_energy": "O 95%", "motion": "stretches Cr–O"}, {"frequency_cm-1": 442, "symmetry": "Ag", "relative_intensity": null, "raman_active": true, "kinetic_energy": "O 95%", "motion": "stretches Cr–O"}, {"frequency_cm-1": 442, "symmetry": "B2g", "relative_intensity": null, "raman_active": true, "kinetic_energy": "O 99%", "motion": "stretches Cr–O"}, {"frequency_cm-1": 444, "symmetry": "B1g", "relative_intensity": null, "raman_active": true, "kinetic_energy": "O 95%", "motion": "stretches Cr–O"}, {"frequency_cm-1": 447, "symmetry": "B2g", "relative_intensity": null, "raman_active": true, "kinetic_energy": "O 97%", "motion": "stretches Cr–O"}, {"frequency_cm-1": 453, "symmetry": "B3u (∥ a)", "relative_intensity": 9, "raman_active": false, "kinetic_energy": "O 89%", "motion": "stretches Cr–O"}, {"frequency_cm-1": 456, "symmetry": "B2u (∥ b)", "relative_intensity": 0, "raman_active": false, "kinetic_energy": "O 68%, Cr 31%", "motion": "stretches Cr–O"}, {"frequency_cm-1": 457, "symmetry": "Au", "relative_intensity": null, "raman_active": false, "kinetic_energy": "O 81%, Cr 19%", "motion": "stretches Cr–O"}, {"frequency_cm-1": 462, "symmetry": "B3u (∥ a)", "relative_intensity": 2, "raman_active": false, "kinetic_energy": "O 82%, Cr 17%", "motion": "stretches Cr–O"}, {"frequency_cm-1": 462, "symmetry": "B3g", "relative_intensity": null, "raman_active": true, "kinetic_energy": "O 97%", "motion": "stretches Cr–O"}, {"frequency_cm-1": 463, "symmetry": "B3g", "relative_intensity": null, "raman_active": true, "kinetic_energy": "O 97%", "motion": "stretches Cr–O"}, {"frequency_cm-1": 464, "symmetry": "B1u (∥ c)", "relative_intensity": 79, "raman_active": false, "kinetic_energy": "O 69%, Cr 30%", "motion": "stretches Cr–O"}, {"frequency_cm-1": 466, "symmetry": "B1g", "relative_intensity": null, "raman_active": true, "kinetic_energy": "O 87%", "motion": "stretches Cr–O"}, {"frequency_cm-1": 467, "symmetry": "Ag", "relative_intensity": null, "raman_active": true, "kinetic_energy": "O 96%", "motion": "stretches Cr–O"}, {"frequency_cm-1": 467, "symmetry": "Au", "relative_intensity": null, "raman_active": false, "kinetic_energy": "O 63%, Cr 37%", "motion": "stretches Cr–O"}, {"frequency_cm-1": 471, "symmetry": "B3u (∥ a)", "relative_intensity": 100, "raman_active": false, "kinetic_energy": "O 64%, Cr 36%", "motion": "stretches Cr–O"}, {"frequency_cm-1": 472, "symmetry": "B2g", "relative_intensity": null, "raman_active": true, "kinetic_energy": "O 94%", "motion": "stretches Cr–O"}, {"frequency_cm-1": 476, "symmetry": "Ag", "relative_intensity": null, "raman_active": true, "kinetic_energy": "O 96%", "motion": "stretches Cr–O"}, {"frequency_cm-1": 479, "symmetry": "B2u (∥ b)", "relative_intensity": 0, "raman_active": false, "kinetic_energy": "O 85%", "motion": "stretches Cr–O"}, {"frequency_cm-1": 483, "symmetry": "B1g", "relative_intensity": null, "raman_active": true, "kinetic_energy": "O 96%", "motion": "stretches Cr–O"}, {"frequency_cm-1": 492, "symmetry": "B1u (∥ c)", "relative_intensity": 5, "raman_active": false, "kinetic_energy": "O 91%", "motion": "stretches Cr–O"}, {"frequency_cm-1": 494, "symmetry": "B2u (∥ b)", "relative_intensity": 1, "raman_active": false, "kinetic_energy": "O 67%, Cr 33%", "motion": "stretches Cr–O"}, {"frequency_cm-1": 498, "symmetry": "B2g", "relative_intensity": null, "raman_active": true, "kinetic_energy": "O 88%", "motion": "stretches Cr–O"}, {"frequency_cm-1": 503, "symmetry": "Au", "relative_intensity": null, "raman_active": false, "kinetic_energy": "O 91%", "motion": "stretches Cr–O"}, {"frequency_cm-1": 510, "symmetry": "B3u (∥ a)", "relative_intensity": 0, "raman_active": false, "kinetic_energy": "O 92%", "motion": "stretches Cr–O"}, {"frequency_cm-1": 511, "symmetry": "B1u (∥ c)", "relative_intensity": 2, "raman_active": false, "kinetic_energy": "O 78%, Cr 20%", "motion": "stretches Cr–O"}, {"frequency_cm-1": 526, "symmetry": "B3g", "relative_intensity": null, "raman_active": true, "kinetic_energy": "O 86%", "motion": "stretches Cr–O"}, {"frequency_cm-1": 532, "symmetry": "B2u (∥ b)", "relative_intensity": 2, "raman_active": false, "kinetic_energy": "O 74%, Cr 23%", "motion": "stretches Cr–O"}, {"frequency_cm-1": 539, "symmetry": "B1u (∥ c)", "relative_intensity": 0, "raman_active": false, "kinetic_energy": "O 74%, Cr 26%", "motion": "stretches Cr–O"}, {"frequency_cm-1": 543, "symmetry": "B2u (∥ b)", "relative_intensity": 2, "raman_active": false, "kinetic_energy": "O 83%, Cr 16%", "motion": "stretches Cr–O"}, {"frequency_cm-1": 545, "symmetry": "Ag", "relative_intensity": null, "raman_active": true, "kinetic_energy": "O 89%", "motion": "stretches Cr–O"}, {"frequency_cm-1": 567, "symmetry": "B1u (∥ c)", "relative_intensity": 23, "raman_active": false, "kinetic_energy": "O 92%", "motion": "stretches Cr–O"}, {"frequency_cm-1": 576, "symmetry": "B2u (∥ b)", "relative_intensity": 14, "raman_active": false, "kinetic_energy": "O 72%, Cr 28%", "motion": "stretches Cr–O"}, {"frequency_cm-1": 577, "symmetry": "B1g", "relative_intensity": null, "raman_active": true, "kinetic_energy": "O 95%", "motion": "stretches Cr–O"}, {"frequency_cm-1": 582, "symmetry": "B2g", "relative_intensity": null, "raman_active": true, "kinetic_energy": "O 94%", "motion": "stretches Cr–O"}, {"frequency_cm-1": 601, "symmetry": "B1u (∥ c)", "relative_intensity": 0, "raman_active": false, "kinetic_energy": "O 85%", "motion": "stretches Cr–O"}, {"frequency_cm-1": 604, "symmetry": "B3g", "relative_intensity": null, "raman_active": true, "kinetic_energy": "O 98%", "motion": "stretches Cr–O"}, {"frequency_cm-1": 605, "symmetry": "Ag", "relative_intensity": null, "raman_active": true, "kinetic_energy": "O 97%", "motion": "stretches Cr–O"}, {"frequency_cm-1": 606, "symmetry": "B2u (∥ b)", "relative_intensity": 15, "raman_active": false, "kinetic_energy": "O 83%, Cr 16%", "motion": "stretches Cr–O"}, {"frequency_cm-1": 620, "symmetry": "Ag", "relative_intensity": null, "raman_active": true, "kinetic_energy": "O 99%", "motion": "stretches Cr–O"}, {"frequency_cm-1": 631, "symmetry": "B3g", "relative_intensity": null, "raman_active": true, "kinetic_energy": "O 87%"}, {"frequency_cm-1": 678, "symmetry": "B1u (∥ c)", "relative_intensity": 0, "raman_active": false, "kinetic_energy": "O 72%, Cr 28%", "motion": "stretches Cr–O"}]}, "ground_state": {"method": "r²SCAN+U", "program": "dft", "energy_above_hull_meV_per_atom": 11, "magnetic_order": "antiferromagnetic"}, "notes_on_the_results": {"notes": ["The Born charges, as means over directions and each element's atoms, are 2.61 for Ca, 2.84 for Cr and −2.08 for O. A line's dipole needn't follow from the mean Born charges, since their principal values run from 1.98 to 3.78 for Ca, from 1.44 to 3.80 for Cr and from −2.58 to −1.50 for O.", "The remaining notes are on the crystal's structure and ground state.", "The crystal lies 11 meV per atom above another structure of this formula, a measured one (COD 2002210) in space group Pnma."]}, "run_times": {"this_property": ["r²SCAN+U finite-difference Γ-point phonons with their ground state (56 atoms, 16 k-points, spin-polarised): 20 min on 16 vCPUs (AMD EPYC).", "r²SCAN+U single point with Berry-phase polarisation, 28 runs (56 atoms, 24 k-points, spin-polarised): 32 s to 1.7 min each on 16 vCPUs, summing to 26 min.", "HSE06 single point (56 atoms, 4 k-points, spin-polarised): 57 s on 16 vCPUs (AMD EPYC).", "HSE06 DFPT permittivity and Born charges with their ground state (56 atoms, 4 k-points, further k-points of its own for the field's response, spin-polarised): 12 min on 32 vCPUs (AMD EPYC).", "Together these used 19 vCPU-hours."]}}